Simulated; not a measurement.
{"formula": "La2FeSi2", "space_group": "C2/m", "property": "plasma frequency and Fermi velocity", "method": {"name": "r²SCAN", "program": "The DFT code and BoltzTraP2 26.3.1", "known_error": "In our tests on 28 metals, its plasma frequencies missed the measured ones by 13% in the median and were mostly too high, most of all in the magnets Fe and FeSn, at 1.7 and 2.6 times the measured."}, "notes": ["BoltzTraP2 interpolated the bands from 1891 irreducible k-points. The sums over the Fermi surface are at 300 K, without spin–orbit coupling, averaged over magnetic domains. The plasma frequency is Drude's, unscreened. All electrons are taken to have one mean free path λ, which isn't calculated. Correlations that make electrons heavier are left out.", "These are the figures of the magnetic order that is given, and can change much with that order.", "The remaining notes are on the crystal's structure and ground state.", "r²SCAN puts the magnetic metals Cr, Fe and Co too low in energy beside many of their compounds, so one that has been made can seem unstable, most of all where that element is among its competing phases.", "A non-collinear magnetic order, of which none was calculated, may be lower.", "r²SCAN can give a metal moments that are too large, or that the real one lacks, and can choose the wrong order."], "caution": "The crystal's structure or ground state is in some doubt; see the notes after the results.", "structure": {"cell": {"a": 11.662, "b": 4.288, "c": 10.533, "beta": 119.45}, "sites": [["La", "4i", -0.0002, 0, 0.166], ["La", "4i", 0.1897, 0, 0.6006], ["Fe", "4i", 0.284, 0, 0.1329], ["Si", "4i", 0.3228, 0, 0.9279], ["Si", "4i", 0.4943, 0, 0.3755]], "relaxed_in": "r²SCAN", "starting_structure": "a calculated one from the Alexandria database"}, "values": {"plasma_frequency_eV": 1.2, "rms_fermi_velocity_1e5_m_per_s": 1.6, "resistivity_times_mean_free_path_1e-16_ohm_m2": 60.7, "lowest_plasma_frequency_eV": 1.02, "highest_plasma_frequency_eV": 1.39, "resistivity_times_mean_free_path_along_best_axis_1e-16_ohm_m2": 45.8, "resistivity_times_mean_free_path_along_worst_axis_1e-16_ohm_m2": 80.5}, "ground_state": {"method": "r²SCAN", "program": "dft", "energy_above_hull_meV_per_atom": 69, "magnetic_order": "antiferromagnetic"}, "notes_on_the_results": {"notes": ["The plasma frequency is 1.39 eV at 15° from the normal to the ab plane, 1.15 at 15° from a and 1.02 along b, with a root mean square of 1.20. On their own k-mesh, these sums have 0.49 states per eV and atom at the Fermi level.", "The resistivity times λ is 45.8 × 10⁻¹⁶ Ω m² at 14° from the normal to the ab plane, 65.9 at 14° from a and 80.5 along b, with a harmonic mean of 60.7.", "The remaining notes are on the crystal's structure and ground state.", "In its magnetic order, a distortion strains the crystal by up to 0.2% and shifts atoms by up to 0.03 Å, which is averaged out in the structure that is given."]}, "run_times": {"this_property": ["r²SCAN single point with band energies, 11 runs (20 atoms, 288 k-points, spin-polarised): from 1.8 min (bands at 98 k-points) to 5.4 min (bands at 473 k-points) on 16 vCPUs, summing to 40 min.", "BoltzTraP2, band interpolation and Boltzmann transport, 4 runs (20 atoms): from 4 s (18 bands, 98 irreducible k-points) to 14 s (20 bands, 1,891 irreducible k-points) on 4 vCPUs (AMD EPYC), summing to 29 s.", "Together these used 11 vCPU-hours."]}}